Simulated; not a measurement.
{"formula": "Sr4P2Se", "space_group": "Fd-3m", "property": "electric field gradients and quadrupole couplings", "method": {"name": "r²SCAN+rVV10", "program": "dft", "known_error": "In our tests on 74 crystals, 83 quadrupole couplings of various elements lay typically 10% from the measured ones, and within 25% four times in five, though small ones can be far off."}, "notes": ["The gradients are for atoms at rest. Vzz is the tensor's principal value of largest size. A coupling is the size of eQVzz/h, for the isotope's tabulated quadrupole moment Q (Stone, IAEA, INDC(NDS)-0833, 2021).", "The remaining notes are on the crystal's structure and ground state.", "The gap in r²SCAN+rVV10 is typically 20 to 30% too narrow, by our tests."], "structure": {"origin_choice": 2, "cell": {"a": 12.725}, "sites": [["Sr", "32e", 0.2363, 0.2363, 0.2363], ["P", "16c", 0, 0, 0], ["Se", "8b", 0.375, 0.375, 0.375]], "relaxed_in": "r²SCAN+rVV10", "starting_structure": "a calculated one from the Alexandria database"}, "values": {"sites": {"Sr": {"Vzz_1e21_V_per_m2": -3.14, "asymmetry": 0.0, "Vzz_axis": "along ⟨111⟩ (towards a neighbouring Se)", "isotope": "87Sr", "quadrupole_coupling_size_MHz": 23.2, "highest_NQR_line_MHz": 3.86}, "P": {"Vzz_1e21_V_per_m2": -2.47, "asymmetry": 0.0}, "Se": {"Vzz_1e21_V_per_m2": 0.0}}}, "ground_state": {"method": "r²SCAN+rVV10", "program": "dft", "energy_above_hull_meV_per_atom": 95, "magnetic_order": "none"}, "notes_on_the_results": {"notes": ["Among the atoms of Sr, Vzz lies along 4 different directions."]}, "run_times": {"this_property": ["r²SCAN+rVV10 single point with electric field gradients (14 atoms, 5×5×5 k-mesh): 20 s on 4 vCPUs (AMD EPYC)."]}}